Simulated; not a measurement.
{"material": "LaB₆ on 3C-SiC(001)", "family": "contacts to silicon carbide", "design": {"semiconductor": "3C-SiC", "face": "(001)", "contact": "LaB6"}, "name": "LaB₆ on 3C-SiC(001)", "semiconductor": "3C-SiC", "semiconductor_face": "(001)", "contact": "LaB6", "contact_structure": "relaxed from COD 2104747", "contact_space_group": "Pm-3m", "spin": "none, so any magnetic order is left out", "terminating_element": null, "segregated_element": null, "method": "Periodic cells of alternating semiconductor and contact, each with two interfaces and its own orientation of the contact, which takes the strain. The learned potential PET-MAD chose each cell's endings and arrangement. Our DFT code then relaxed all but the semiconductor's middle in r²SCAN (PAW, 480 eV). A barrier joins r²SCAN's Fermi level to the bulk's HSE06 band edges through the electrostatic potential in that middle, with spin–orbit coupling in the valence edge. It and the interface energy are means of the cell's two interfaces. The interface energy is against the bulk semiconductor and the strained contact, whose strain energy is the learned potential's, at the chemical potentials given, which are in the middle of any range that is left free, and against the pure element for any added atoms. That with no reservoir has each cell at the potentials that favour it least, of those that the two crystals allow. A relaxation has settled once its forces are under 0.12 eV/Å and the next step promises under 0.03 eV, or once they are under 0.35 eV/Å and two steps have gained under 0.03 eV.", "check_against_measurements": {"summary": "This method failed its comparison with measurements on such contacts. Against 8 published barriers of cleanly laid or reacted contacts on bare 6H-SiC, it was 0.39 eV off (root mean square), and 0.18 eV too high on average. Seven more, on oxygen-covered 3C-SiC, were 0.71 eV too low. Over all 15, the difference between two contacts was 0.51 eV off, which is worse than the 0.41 eV of predicting none, and had the right sign in only 12 of 23 pairs that differ by 0.2 eV or more. Most compounds, and interface energies, are unchecked. The calculated gaps are 0.11 to 0.14 eV under the measured ones in Hara's thesis (Kyoto University). So these values are this method's, and aren't known to be a real contact's.", "properties": {}}, "notes": ["with one cell, the barrier is that of the arrangement found, and another search could give a different one", "every interface is clean and at 0 K; the search lets the outer 3 to 4 Å of each crystal mix, which for a reactive metal can take up most or all of the contact, as that may be only 11 Å thick", "the search is short and can miss the lowest arrangement, and the barriers have no image lowering or band bending", "the k-mesh is shifted to leave out the zone's centre, so states at a band's very edge aren't sampled; a negative barrier means that the Fermi level lies in the band, and its size is rough", "VASP supplied the band edges' small steps from the k-mesh to the true extrema, and the spin–orbit shift"], "electron_barrier_eV": 0.44, "hole_barrier_eV": 1.78, "hse06_band_gap_eV": 2.22, "interface_energy_J_per_m2": 2.26, "interface_energy_with_no_reservoir_J_per_m2": 3.18, "values_are": "means over the cells", "cells_without_a_result": 0, "barrier_standard_error_eV": 0.27, "barrier_standard_error_is": "from the 0.27 eV by which such a contact's cells usually scatter", "chemical_potentials_against_the_elements_eV": {"Si": -0.36, "C": -0.36, "La": -2.2, "B": -0.37}, "cells": [{"contact_face": "(100)", "contact_strains_percent": [4.8, 4.8], "area_angstrom2": 37.9, "formula": "C36B40La8Si40", "electron_barrier_eV": 0.44, "hole_barrier_eV": 1.78, "interface_energy_J_per_m2": 2.26, "k_mesh": [4, 4, 1], "largest_force_eV_per_angstrom": 0.064, "relaxation_settled": true, "thickest_mixed_layer_angstrom": 0.0, "contact_atoms": 48, "contact_atoms_over_3.6_angstrom_from_the_semiconductors": 36, "structure_from_the_learned_potential": {"lattice_angstrom": [[6.157, 0.0, 0.0], [0.0, 6.157, 0.0], [-3.075, -0.009, 36.689]], "species": ["B", "B", "B", "B", "B", "B", "B", "B", "B", "B", "La", "La", "B", "B", "Si", "Si", "Si", "Si", "C", "C", "C", "C", "Si", "Si", "Si", "Si", "C", "C", "C", "C", "Si", "Si", "Si", "Si", "C", "C", "C", "C", "Si", "Si", "Si", "Si", "C", "C", "C", "C", "Si", "Si", "Si", "Si", "C", "C", "C", "C", "Si", "Si", "Si", "Si", "C", "C", "C", "C", "Si", "Si", "Si", "Si", "C", "C", "C", "C", "Si", "Si", "Si", "Si", "C", "C", "C", "C", "Si", "Si", "Si", "Si", "C", "C", "C", "C", "Si", "Si", "Si", "Si", "B", "B", "La", "La", "B", "B", "B", "B", "B", "B", "B", "B", "B", "B", "B", "B", "La", "La", "B", "B", "B", "B", "B", "B", "B", "B", "B", "B", "B", "B", "La", "La", "B", "B"], "cartesian_positions_angstrom": [[0.908, 2.443, -14.767], [3.986, 5.522, -14.767], [3.987, 3.712, -14.764], [2.174, 5.522, -14.768], [0.908, 0.634, -14.764], [5.253, 0.633, -14.766], [2.175, 3.712, -14.766], [5.252, 2.444, -14.768], [0.001, 1.538, -13.462], [3.08, 4.617, -13.462], [0.004, 4.614, -12.907], [3.083, 1.536, -12.907], [6.155, 1.544, -11.782], [3.076, 4.623, -11.782], [4.515, 4.623, -10.347], [1.436, 1.544, -10.348], [1.638, 4.622, -10.347], [4.717, 1.544, -10.347], [4.616, 3.084, -9.259], [1.538, 0.005, -9.261], [1.537, 3.084, -9.26], [4.616, 6.162, -9.26], [6.156, 6.15, -8.174], [6.156, 3.094, -8.174], [3.076, 3.071, -8.173], [3.077, 0.016, -8.174], [3.078, 4.622, -7.09], [6.156, 1.543, -7.09], [-0.002, 4.622, -7.077], [3.077, 1.543, -7.076], [4.615, 4.62, -5.99], [4.619, 1.542, -5.99], [1.541, 4.62, -5.991], [1.536, 1.542, -5.99], [1.539, 0.002, -4.901], [1.539, 3.081, -4.901], [4.618, 0.002, -4.901], [4.618, 3.08, -4.901], [3.079, 3.079, -3.81], [3.079, 0.0, -3.81], [6.157, 3.079, -3.81], [6.157, 0.0, -3.81], [3.079, 4.618, -2.721], [3.079, 1.539, -2.721], [6.157, 4.618, -2.721], [6.157, 1.539, -2.721], [4.618, 1.539, -1.633], [4.618, 4.618, -1.633], [1.539, 1.539, -1.633], [1.539, 4.618, -1.633], [4.618, 3.079, -0.544], [4.618, 0.0, -0.544], [1.539, 3.079, -0.544], [1.539, 0.0, -0.544], [0.0, 0.0, 0.544], [0.0, 3.079, 0.544], [3.079, 0.0, 0.544], [3.079, 3.079, 0.544], [0.0, 1.539, 1.633], [0.0, 4.618, 1.633], [3.079, 1.539, 1.633], [3.079, 4.618, 1.633], [1.539, 4.618, 2.721], [1.539, 1.539, 2.721], [4.618, 4.618, 2.721], [4.618, 1.539, 2.721], [1.539, 0.0, 3.81], [1.539, 3.079, 3.81], [4.618, 0.0, 3.81], [4.618, 3.079, 3.81], [3.079, 3.075, 4.899], [3.079, 0.0, 4.899], [6.158, 3.08, 4.899], [6.157, -0.004, 4.9], [3.078, 4.616, 5.985], [6.157, 1.538, 5.984], [3.078, 1.538, 5.997], [-0.0, 4.616, 5.998], [1.528, 1.536, 7.082], [4.607, 4.616, 7.083], [1.551, 4.615, 7.084], [4.629, 1.536, 7.083], [4.618, 3.076, 8.169], [1.54, 3.075, 8.17], [1.539, -0.002, 8.17], [4.618, -0.003, 8.171], [3.079, 2.971, 9.256], [6.157, 6.05, 9.257], [6.157, 3.176, 9.258], [3.078, 0.098, 9.258], [3.089, 1.536, 10.692], [0.011, 4.614, 10.692], [3.089, 4.608, 11.818], [0.01, 1.53, 11.818], [3.088, 1.532, 12.374], [0.01, 4.611, 12.374], [5.262, 5.516, 13.676], [2.183, 2.437, 13.676], [5.262, 3.702, 13.677], [2.184, 0.624, 13.677], [0.913, 5.515, 13.677], [3.992, 2.436, 13.677], [0.914, 3.703, 13.679], [3.992, 0.625, 13.679], [0.009, 4.609, 14.9], [3.087, 1.53, 14.9], [3.102, 4.595, 15.792], [0.024, 1.516, 15.792], [0.01, 4.607, 16.57], [3.088, 1.529, 16.57], [5.259, 5.514, 17.799], [2.18, 2.436, 17.799], [0.918, 5.512, 17.8], [3.996, 2.434, 17.8], [5.26, 3.698, 17.8], [2.182, 0.619, 17.8], [0.918, 3.699, 17.802], [3.996, 0.62, 17.802], [0.009, 4.606, 19.03], [3.087, 1.528, 19.03], [3.101, 4.594, 19.811], [0.023, 1.515, 19.811], [0.006, 4.608, 20.701], [3.085, 1.53, 20.701]]}, "structure_relaxed_in_r2scan": {"lattice_angstrom": [[6.157, 0.0, 0.0], [0.0, 6.157, 0.0], [-3.07, -0.006, 36.864]], "species": ["B", "B", "B", "B", "B", "B", "B", "B", "B", "B", "La", "La", "B", "B", "Si", "Si", "Si", "Si", "C", "C", "C", "C", "Si", "Si", "Si", "Si", "C", "C", "C", "C", "Si", "Si", "Si", "Si", "C", "C", "C", "C", "Si", "Si", "Si", "Si", "C", "C", "C", "C", "Si", "Si", "Si", "Si", "C", "C", "C", "C", "Si", "Si", "Si", "Si", "C", "C", "C", "C", "Si", "Si", "Si", "Si", "C", "C", "C", "C", "Si", "Si", "Si", "Si", "C", "C", "C", "C", "Si", "Si", "Si", "Si", "C", "C", "C", "C", "Si", "Si", "Si", "Si", "B", "B", "La", "La", "B", "B", "B", "B", "B", "B", "B", "B", "B", "B", "B", "B", "La", "La", "B", "B", "B", "B", "B", "B", "B", "B", "B", "B", "B", "B", "La", "La", "B", "B"], "cartesian_positions_angstrom": [[0.901, 2.461, -14.85], [3.98, 5.54, -14.85], [3.98, 3.697, -14.85], [2.175, 5.54, -14.85], [0.901, 0.618, -14.85], [5.253, 0.618, -14.85], [2.175, 3.697, -14.85], [5.253, 2.461, -14.85], [-0.001, 1.54, -13.519], [3.077, 4.618, -13.519], [-0.0, 4.618, -13.075], [3.078, 1.539, -13.075], [6.156, 1.54, -11.84], [3.077, 4.618, -11.84], [4.6, 4.618, -10.389], [1.522, 1.539, -10.389], [1.555, 4.618, -10.389], [4.634, 1.539, -10.389], [4.618, 3.078, -9.284], [1.539, -0.0, -9.282], [1.54, 3.078, -9.283], [4.618, 6.157, -9.283], [6.157, 6.154, -8.185], [6.157, 3.079, -8.186], [3.079, 3.076, -8.186], [3.079, 0.001, -8.186], [3.079, 4.617, -7.094], [6.158, 1.539, -7.094], [0.002, 4.616, -7.089], [3.08, 1.538, -7.089], [4.619, 4.617, -5.998], [4.618, 1.538, -5.997], [1.54, 4.617, -5.997], [1.541, 1.538, -5.998], [1.539, -0.0, -4.903], [1.539, 3.078, -4.904], [4.618, -0.001, -4.903], [4.618, 3.078, -4.904], [3.079, 3.079, -3.81], [3.079, 0.0, -3.81], [6.157, 3.079, -3.81], [6.157, 0.0, -3.81], [3.079, 4.618, -2.721], [3.079, 1.539, -2.721], [6.157, 4.618, -2.721], [6.157, 1.539, -2.721], [4.618, 1.539, -1.633], [4.618, 4.618, -1.633], [1.539, 1.539, -1.633], [1.539, 4.618, -1.633], [4.618, 3.079, -0.544], [4.618, 0.0, -0.544], [1.539, 3.079, -0.544], [1.539, 0.0, -0.544], [0.0, 0.0, 0.544], [0.0, 3.079, 0.544], [3.079, 0.0, 0.544], [3.079, 3.079, 0.544], [0.0, 1.539, 1.633], [0.0, 4.618, 1.633], [3.079, 1.539, 1.633], [3.079, 4.618, 1.633], [1.539, 4.618, 2.721], [1.539, 1.539, 2.721], [4.618, 4.618, 2.721], [4.618, 1.539, 2.721], [1.539, 0.0, 3.81], [1.539, 3.079, 3.81], [4.618, 0.0, 3.81], [4.618, 3.079, 3.81], [3.079, 3.079, 4.905], [3.079, 0.0, 4.905], [6.157, 3.078, 4.905], [6.157, 0.001, 4.905], [3.08, 4.618, 5.996], [6.159, 1.539, 5.997], [3.08, 1.54, 6.002], [0.001, 4.618, 6.0], [1.539, 1.54, 7.094], [4.618, 4.618, 7.093], [1.542, 4.619, 7.093], [4.621, 1.54, 7.094], [4.619, 3.08, 8.192], [1.54, 3.08, 8.191], [1.54, 0.0, 8.192], [4.619, 0.0, 8.191], [3.079, 3.063, 9.298], [6.158, 6.141, 9.298], [6.158, 3.097, 9.298], [3.08, 0.018, 9.298], [3.079, 1.541, 10.748], [0.001, 4.619, 10.748], [3.084, 4.614, 11.983], [0.006, 1.536, 11.983], [3.083, 1.538, 12.426], [0.005, 4.616, 12.426], [5.242, 5.518, 13.757], [2.163, 2.439, 13.758], [5.241, 3.713, 13.757], [2.163, 0.634, 13.757], [0.927, 5.518, 13.757], [4.006, 2.439, 13.757], [0.927, 3.713, 13.756], [4.006, 0.634, 13.757], [0.006, 4.614, 14.993], [3.085, 1.536, 14.993], [3.085, 4.613, 15.899], [0.007, 1.534, 15.899], [0.007, 4.613, 16.642], [3.086, 1.535, 16.642], [5.246, 5.531, 17.885], [2.168, 2.452, 17.885], [0.925, 5.531, 17.885], [4.003, 2.452, 17.885], [5.246, 3.695, 17.885], [2.168, 0.617, 17.885], [0.925, 3.695, 17.885], [4.003, 0.617, 17.885], [0.007, 4.613, 19.129], [3.086, 1.534, 19.129], [3.087, 4.612, 19.87], [0.008, 1.534, 19.87], [0.007, 4.613, 20.779], [3.086, 1.534, 20.779]]}}], "notes_on_the_results": {"notes": ["the search could add or remove atoms at the chemical potentials given, as if from a reservoir, and the interface energy includes what that gained; had the two crystals been their only source, with pure elements left over, the same cells would give 3.18 J/m², or less if those elements reacted in turn"]}, "run_times": ["structure search with the learned potential PET-MAD (124 atoms): 463 s on 16 vCPUs (Intel Xeon).", "r²SCAN relaxation in our DFT code (124 atoms): 148 s on 16 vCPUs (AMD EPYC).", "r²SCAN single point in our DFT code (124 atoms): 148 s on 16 vCPUs (AMD EPYC)."]}